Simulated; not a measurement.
{"formula": "Zr6Co2Ag", "space_group": "Immm", "property": "orbital make-up of the electronic states", "method": {"name": "r²SCAN, with Löwdin's projections of the states", "program": "our DFT code", "known_error": "In our tests on 61 crystals, our DFT code and VASP agreed within 0.05 eV on a centre and 1 point on a share nine times in ten, but another choice of orbitals often changes a share by 10 to 60% of itself, and typically moves a centre by 0.1 eV, or by 0.3 for an early metal's d and 0.7 for a metal's p."}, "notes": ["Our DFT code projects the states on free atoms' orbitals, made orthogonal by Löwdin's method, and our own script averages over energy, so counts and shares are approximate.", "A shell's centre is the mean energy of the middle 80% of its filled states, over all its element's atoms, and its marks are the means around their 10% and 90% points. Its count includes its share of the bonds, so a formally empty shell has one too.", "Energies are from the Fermi level, and states are counted down to −12 eV, or −17 for Zr 4d. A shell may have gaps between its marks, so its centre is a mean and needn't be a level. Weight in a distant band can pull a mark far out, and the centre too.", "Densities of states are of both spins, and are converged to about 5%, except beside narrow peaks and in dips. Those at the Fermi level are averaged over about 0.1 eV, so beside a steep edge they take in its tail.", "The rest of the states lies in shells that aren't named, such as most elements' outer s, or in no orbital, as between the atoms. Most metals' empty p shells aren't projected on, so their neighbours' counts and shares take in part of that weight.", "The remaining notes are on the crystal's structure and ground state.", "r²SCAN puts the magnetic metals Cr, Fe and Co too low in energy beside many of their compounds, so one that has been made can seem unstable, most of all where that element is among its competing phases."], "values": {"filled_shells": {"Zr 4d": {"electrons_per_atom": 3.1, "centre_eV": -1.75, "lower_mark_eV": -3.7, "upper_mark_eV": -0.3}, "Co 3d": {"electrons_per_atom": 7.9, "centre_eV": -2.09, "lower_mark_eV": -3.0, "upper_mark_eV": -1.0}, "Ag 4d": {"electrons_per_atom": 9.7, "centre_eV": -5.47, "lower_mark_eV": -5.8, "upper_mark_eV": -4.8}}, "states_at_the_fermi_level_per_eV_per_atom": 0.83, "mean_states_per_eV_per_atom_in_ranges_from_the_fermi_level": {"−1.5 to 0 eV": 1.06, "−0.3 to 0 eV": 0.84, "0 to 0.3 eV": 1.02, "0 to 1.5 eV": 1.17}, "shares_at_the_fermi_level_percent": {"Zr 4d": 73, "Co 3d": 12, "Ag 4d": 1, "the rest": 14}, "states_at_the_fermi_level_per_eV_per_atom_of_its_element": {"Zr 4d": 0.91, "Co 3d": 0.46, "Ag 4d": 0.083}}, "structure": {"cell": {"a": 8.288, "b": 8.714, "c": 9.835}, "sites": [["Zr", "8l", 0, 0.2982, 0.2284], ["Zr", "8m", 0.1932, 0, 0.1736], ["Zr", "8n", 0.3026, 0.3128, 0], ["Co", "4g", 0, 0.1567, 0], ["Co", "4i", 0, 0, 0.3725], ["Ag", "2b", 0, 0.5, 0.5], ["Ag", "2d", 0.5, 0, 0.5]], "relaxed_in": "r²SCAN", "starting_structure": "a calculated one from the Alexandria database"}, "ground_state": {"method": "r²SCAN", "program": "our DFT code", "energy_above_hull_meV_per_atom": 80, "magnetic_order": "none"}, "notes_on_the_results": {"notes": ["Within 1.5 eV of the Fermi level the density of states, per eV and atom and averaged over about 0.1 eV, is highest (1.55) at +0.45 eV. Within 1.5 eV of the Fermi level it is lowest (0.80) at the upper end of that range."]}, "run_times": {"this_property": ["Our DFT code, r²SCAN single point with density of states (18 atoms, 6×6×6 k-mesh, 11×11×11 k-mesh for the density of states): 1.9 min on 16 vCPUs (Intel Xeon)."]}}